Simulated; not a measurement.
{"formula": "ScPd2Ga2Sn", "space_group": "P-3m1", "property": "orbital make-up of the electronic states", "method": {"name": "r²SCAN, with Löwdin's projections of the states", "program": "our DFT code", "known_error": "In our tests on 61 crystals, our DFT code and VASP agreed within 0.05 eV on a centre and 1 point on a share nine times in ten, but another choice of orbitals often changes a share by 10 to 60% of itself, and typically moves a centre by 0.1 eV, or by 0.3 for an early metal's d and 0.7 for a metal's p."}, "notes": ["Our DFT code projects the states on free atoms' orbitals, made orthogonal by Löwdin's method, and our own script averages over energy, so counts and shares are approximate.", "A shell's centre is the mean energy of the middle 80% of its filled states, over all its element's atoms, and its marks are the means around their 10% and 90% points. Its count includes its share of the bonds, so a formally empty shell has one too.", "Energies are from the Fermi level, and states are counted down to −12 eV, or −17 for Sc 3d, Ga 4s, Ga 4p, Sn 5s and Sn 5p. A shell may have gaps between its marks, so its centre is a mean and needn't be a level. Weight in a distant band can pull a mark far out, and the centre too.", "Densities of states are of both spins, and are converged to about 5%, except beside narrow peaks and in dips. Those at the Fermi level are averaged over about 0.1 eV, so beside a steep edge they take in its tail.", "The rest of the states lies in shells that aren't named, such as most elements' outer s, or in no orbital, as between the atoms. Most metals' empty p shells aren't projected on, so their neighbours' counts and shares take in part of that weight.", "The d shell of Sc is wide enough to take in part of the neighbours' states, so its weight in the filled states and at the Fermi level can be too high.", "These states are calculated without spin–orbit coupling, which would split Sn 5p.", "The remaining notes are on the crystal's structure and ground state.", "r²SCAN puts grey tin, the reference for Sn, about 0.1 eV per atom too far below white tin, the metal (against the real difference in Mehl et al., arXiv:2010.07168). So a metal's formation energy can be about 0.1 eV too high for each Sn atom, as our fit to measured intermetallics also finds, with a wide scatter. That changes its energy above the hull only where elemental Sn is a competing phase."], "structure": {"cell": {"a": 4.452, "c": 6.113}, "sites": [["Sc", "1a", 0, 0, 0], ["Pd", "2d", "1/3", "2/3", 0.2494], ["Ga", "2d", "1/3", "2/3", 0.7986], ["Sn", "1b", 0, 0, 0.5]], "relaxed_in": "r²SCAN", "starting_structure": "a calculated one from the Alexandria database"}, "values": {"filled_shells": {"Sc 3d": {"electrons_per_atom": 2.0, "centre_eV": -2.34, "lower_mark_eV": -6.5, "upper_mark_eV": -0.3}, "Pd 4d": {"electrons_per_atom": 9.3, "centre_eV": -3.55, "lower_mark_eV": -5.0, "upper_mark_eV": -2.0}, "Ga 4s": {"electrons_per_atom": 1.2, "centre_eV": -6.71, "lower_mark_eV": -9.1, "upper_mark_eV": -1.4}, "Ga 4p": {"electrons_per_atom": 2.1, "centre_eV": -3.56, "lower_mark_eV": -7.6, "upper_mark_eV": -0.6}, "Sn 5s": {"electrons_per_atom": 1.3, "centre_eV": -7.53, "lower_mark_eV": -10.0, "upper_mark_eV": -1.8}, "Sn 5p": {"electrons_per_atom": 2.5, "centre_eV": -3.63, "lower_mark_eV": -7.5, "upper_mark_eV": -0.8}}, "states_at_the_fermi_level_per_eV_per_atom": 0.45, "mean_states_per_eV_per_atom_in_ranges_from_the_fermi_level": {"−1.5 to 0 eV": 0.43, "−0.3 to 0 eV": 0.42, "0 to 0.3 eV": 0.45, "0 to 1.5 eV": 0.49}, "shares_at_the_fermi_level_percent": {"Ga 4p": 31, "Sc 3d": 27, "Pd 4d": 18, "Sn 5p": 9, "Ga 4s": 5, "Sn 5s": 4, "the rest": 6}, "states_at_the_fermi_level_per_eV_per_atom_of_its_element": {"Sc 3d": 0.73, "Pd 4d": 0.24, "Ga 4s": 0.072, "Ga 4p": 0.41, "Sn 5s": 0.1, "Sn 5p": 0.24}}, "ground_state": {"method": "r²SCAN", "program": "our DFT code", "energy_above_hull_meV_per_atom": 117, "magnetic_order": "none"}, "notes_on_the_results": {"notes": ["Within 1.5 eV of the Fermi level the density of states, per eV and atom and averaged over about 0.1 eV, is highest (0.78) at +1.25 eV. Within 1.5 eV of the Fermi level it is lowest (0.36) at +0.70 eV."]}, "run_times": {"this_property": ["Our DFT code, r²SCAN single point with density of states (6 atoms, 486 k-points, 3,179-point k-mesh for the density of states): 6 s on 16 vCPUs (AMD EPYC)."]}}